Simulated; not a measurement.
{"material": "amorphous SiO₂/largely crystalline HfO₂ with an oxide layer of 75% Tb and 25% Pr", "family": "dipole layers between amorphous silica and largely crystalline hafnia", "design": {"dopant": "Pr", "codopant": "Tb", "share": 75}, "added_cations_1e14_per_cm2": {"Pr": 1.81, "Tb": 5.44}, "method": "Learned potentials made this structure. NEP89 quenched the two films, and PET-MAD relaxed them, and then, with every mass set to 25 u, melted the middle of the stack at 5000 K, held it at 3200 K for 4.5 ps, cooled it to 1400 K in 9 ps and then to 100 K, and relaxed it. r²SCAN in our DFT code at 500 eV (PAW, Γ point, dipole correction) then relaxed it for up to 12 steps, towards 0.12 eV/Å. Atoms tagged 0 stayed where the potentials put them, and those tagged 2 moved as one body. The undoped stacks' and crystalline oxides' values were calculated beforehand in our DFT code, with the same PAW files. A threshold shift is the vacuum step of a blank, which is the same stack with a layer of HfO₂, less this stack's. The learned potential is poor for open 4f shells, so it melted La in place of Pr, and only the DFT relaxation tells the two apart. There Pr is trivalent, with its 4f electrons held in the core, so their levels are left out of the gap. The learned potential is poor for open 4f shells, so it melted Y in place of Tb, and only the DFT relaxation tells the two apart. There Tb is trivalent, with its 4f electrons held in the core, so their levels are left out of the gap.", "check_against_measurements": "This method missed its check: for six elements, differences between mean shifts were 0.32 V off, where 0.25 was allowed and predicting no change gives 0.44. That supports a large change's direction, and not its size. The other quantities are unchecked. No measured shift was compared for Pr. No measured shift was compared for Tb.", "limits": "There is no silicon channel, gate metal or fixed charge, and the layer was put at the interface by hand. The potentials have no explicit long-range electrostatics. PET-MAD's energies favour large dipoles more than r²SCAN's do, so it probably exaggerates differences between layers. The slab's free faces can set its gap. The melt's height is fixed by an assumed volume for each oxide, which the added thickness mostly repeats.", "note": "This is one small glass. Its step scatters from glass to glass by 0.6 to 1.2 V, depending on the layer, so only the mean of many is a prediction. A state's shares are as our DFT code divides it among the atoms, and another division would give other shares.", "caution": "Some of these results are doubtful; see the notes after them.", "zero_of_the_shifts": "The blank only adds HfO₂ to HfO₂, which should shift nothing, yet its vacuum step lies 0.26 ± 0.05 V from that of the stack with no layer, for an unknown cause. So the zero of these shifts is unsure by about that much, and those from the blank were mostly more negative than the measured ones.", "threshold_shift_of_all_cells_V": {"mean": -0.464, "standard_error": 0.074, "cells": 128, "mean_from_the_stack_with_no_layer": -0.199}, "r2SCAN": {"vacuum_step_hafnia_less_silica_eV": -1.419, "slab_gap_eV": 4.436, "highest_filled_state_shares": {"O": 0.95, "Si": 0.01, "Hf": 0.02, "Tb": 0.01, "Pr": 0.0}, "lowest_empty_state_shares": {"O": 0.46, "Si": 0.0, "Hf": 0.5, "Tb": 0.02, "Pr": 0.02}, "threshold_shift_V": -0.584, "largest_force_left_eV_per_angstrom": 0.107, "dopants": {"Pr": {"effective_coordination_number": 5.49, "oxygen_bond_angstrom": 2.393, "share_of_its_oxygens_on_Si": 0.42, "share_of_its_oxygens_on_Hf": 0.75}, "Tb": {"effective_coordination_number": 5.76, "oxygen_bond_angstrom": 2.278, "share_of_its_oxygens_on_Si": 0.44, "share_of_its_oxygens_on_Hf": 0.69}}, "Si_O_Si_bridges": 40, "oxygens_on_one_Si": 16, "O_O_bonds": 0}, "structure_from_the_learned_potentials": {"cell_angstrom": [10.5, 10.5, 30.0], "elements": "O O Si O Si Si Si O O O O Si O O O O O O O Si O Si O Si O Si Si O O Si O Si O O O O O Si O O Si O Si Si O O Si O O O O Si Si O O O Si O Si O O O O O O O O Si O Si Si O Hf O O Hf O Hf O O Hf O Hf O O O O O Hf Hf O O Hf O O O O Hf O O Hf O O O O O O O Hf Hf O O O O Hf O Hf O Hf Hf O O Hf Hf Hf O O Hf O O Hf O Hf O O O O Hf O Hf O O O O O O Tb Tb O Pr Tb O O Tb Tb O Tb O O O O O O Pr", "tags": "01110001101101101001010101101101101111000100010111111011000110001001110122111111122221211221121121211211112212212122222112221121222221112211212111111111111111111111", "positions_angstrom": [[1.367, 3.552, 9.203], [0.285, 3.619, 11.494], [6.815, 5.018, 9.805], [5.861, 2.746, 15.394], [2.68, 0.043, 7.408], [1.785, 3.06, 7.706], [7.221, 2.867, 6.091], [4.344, 2.422, 13.368], [9.078, 9.442, 11.119], [1.906, 1.447, 7.639], [6.291, 9.494, 11.377], [5.989, 6.344, 12.468], [5.672, 4.278, 8.794], [3.298, 7.858, 15.268], [4.461, 6.284, 13.021], [3.459, 10.0, 8.754], [4.785, 0.263, 15.148], [0.466, 3.497, 6.781], [2.461, 7.602, 8.733], [2.827, 1.515, 16.944], [6.526, 1.433, 5.69], [10.246, 6.76, 16.468], [8.234, 2.994, 7.444], [7.641, 10.105, 10.675], [9.153, 5.465, 6.714], [3.263, 1.696, 12.376], [7.972, 1.269, 12.848], [6.089, 9.77, 6.924], [7.778, 1.118, 11.208], [4.742, 9.58, 11.764], [8.081, 5.749, 9.032], [0.211, 9.934, 10.943], [0.173, 1.788, 15.381], [5.876, 3.805, 6.304], [4.055, 0.516, 11.606], [1.328, 5.979, 12.594], [6.101, 6.116, 10.829], [1.171, 2.632, 10.591], [10.291, 7.312, 8.027], [7.688, 7.738, 7.502], [4.943, 3.433, 7.615], [0.526, 1.087, 10.673], [8.811, 6.591, 7.834], [9.366, 3.856, 6.561], [3.839, 0.305, 6.26], [3.834, 8.479, 10.898], [5.399, 0.698, 6.656], [2.697, 2.61, 11.18], [9.328, 5.137, 12.836], [6.696, 4.964, 13.148], [6.776, 7.591, 13.159], [0.428, 4.676, 12.732], [8.016, 4.234, 12.456], [5.242, 8.067, 8.714], [7.586, 4.05, 10.884], [1.701, 2.154, 17.93], [3.756, 8.474, 9.285], [8.5, 3.417, 5.172], [6.584, 8.789, 8.091], [1.994, 1.32, 13.328], [1.109, 3.785, 13.944], [1.533, 9.385, 7.111], [3.312, 3.668, 7.404], [7.314, 9.8, 9.14], [4.328, 1.622, 17.6], [0.505, 9.265, 9.504], [5.182, 1.82, 7.847], [1.41, 2.281, 14.528], [8.328, 2.815, 13.139], [5.342, 1.563, 14.401], [1.046, 8.33, 8.29], [1.012, 9.2, 12.126], [8.386, 9.647, 23.294], [4.888, 0.582, 24.821], [6.407, 3.94, 19.274], [8.376, 0.157, 19.559], [1.391, 9.368, 21.187], [6.538, 2.63, 20.791], [8.298, 9.37, 21.2], [1.407, 1.646, 20.677], [10.118, 2.815, 20.7], [10.133, 5.515, 23.012], [1.382, 4.396, 23.298], [3.136, 0.259, 23.009], [3.134, 5.506, 23.003], [4.838, 6.806, 20.849], [10.136, 0.264, 23.001], [1.049, 7.473, 17.255], [6.945, 7.8, 17.216], [6.636, 6.982, 24.394], [1.384, 0.581, 24.822], [5.876, 6.813, 15.832], [2.922, 8.386, 17.185], [1.381, 3.023, 24.772], [4.724, 1.623, 20.556], [6.798, 1.374, 18.852], [4.881, 3.024, 24.776], [6.138, 2.908, 17.433], [3.134, 2.98, 22.816], [6.463, 6.61, 18.877], [6.65, 7.914, 20.672], [8.383, 5.834, 24.828], [3.035, 9.366, 19.134], [1.342, 4.115, 21.192], [8.534, 6.901, 20.508], [2.375, 10.408, 16.927], [10.134, 8.237, 22.815], [6.635, 8.236, 22.811], [4.841, 5.348, 19.378], [10.136, 6.985, 24.4], [4.885, 5.833, 24.817], [3.446, 6.852, 18.631], [10.136, 2.988, 22.814], [3.276, 4.082, 19.24], [3.136, 6.979, 24.391], [3.135, 8.232, 22.807], [10.136, 1.731, 24.396], [6.637, 0.263, 23.004], [6.636, 1.729, 24.399], [3.053, 2.842, 20.778], [6.957, 9.156, 18.959], [8.386, 0.581, 24.822], [1.385, 9.646, 23.293], [3.135, 1.729, 24.4], [10.169, 8.098, 20.748], [4.894, 4.135, 21.221], [8.384, 8.276, 24.768], [3.114, 8.036, 20.651], [4.884, 8.274, 24.765], [8.387, 3.023, 24.77], [4.884, 4.391, 23.297], [6.636, 5.51, 23.006], [8.385, 4.398, 23.3], [4.97, 8.901, 17.136], [9.951, 9.341, 19.185], [8.349, 4.07, 21.122], [1.387, 8.275, 24.766], [4.886, 9.645, 23.293], [5.005, 9.309, 21.018], [5.251, 8.749, 14.996], [1.387, 5.834, 24.823], [10.121, 4.054, 19.112], [6.63, 2.984, 22.819], [1.311, 6.963, 20.4], [2.725, 2.413, 15.567], [9.78, 1.458, 18.886], [2.454, 7.717, 12.99], [5.023, 10.452, 19.002], [8.823, 6.93, 17.37], [1.499, 5.366, 18.71], [8.661, 8.601, 13.84], [5.013, 4.567, 17.281], [0.116, 5.169, 16.642], [1.187, 0.202, 19.098], [8.253, 5.179, 19.075], [8.936, 0.18, 13.475], [10.048, 2.937, 17.078], [7.276, 9.001, 15.592], [7.981, 3.594, 17.216], [8.325, 1.542, 21.012], [4.356, 9.031, 13.204], [6.493, 0.984, 13.446], [10.051, 7.455, 15.038], [4.749, 4.938, 15.027]]}, "structure_after_r2SCAN": {"cell_angstrom": [10.5, 10.5, 30.0], "elements": "O O Si O Si Si Si O O O O Si O O O O O O O Si O Si O Si O Si Si O O Si O Si O O O O O Si O O Si O Si Si O O Si O O O O Si Si O O O Si O Si O O O O O O O O Si O Si Si O Hf O O Hf O Hf O O Hf O Hf O O O O O Hf Hf O O Hf O O O O Hf O O Hf O O O O O O O Hf Hf O O O O Hf O Hf O Hf Hf O O Hf Hf Hf O O Hf O O Hf O Hf O O O O Hf O Hf O O O O O O Tb Tb O Pr Tb O O Tb Tb O Tb O O O O O O Pr", "tags": "01110001101101101001010101101101101111000100010111111011000110001001110122111111122221211221121121211211112212212122222112221121222221112211212111111111111111111111", "positions_angstrom": [[1.367, 3.552, 9.203], [0.146, 3.651, 11.443], [6.798, 5.024, 9.791], [5.628, 2.76, 15.418], [2.68, 0.043, 7.408], [1.785, 3.06, 7.706], [7.221, 2.867, 6.091], [4.128, 2.467, 13.413], [9.045, 9.542, 11.093], [1.906, 1.447, 7.639], [6.213, 9.569, 11.373], [5.841, 6.314, 12.402], [5.672, 4.278, 8.794], [2.972, 7.893, 15.244], [4.312, 6.27, 12.953], [3.459, 10.0, 8.754], [4.543, 0.315, 15.179], [0.466, 3.497, 6.781], [2.461, 7.602, 8.733], [2.451, 1.489, 16.944], [6.526, 1.433, 5.69], [9.873, 6.707, 16.524], [8.234, 2.994, 7.444], [7.585, 10.155, 10.678], [9.153, 5.465, 6.714], [3.077, 1.715, 12.405], [7.768, 1.282, 12.874], [6.089, 9.77, 6.924], [7.651, 1.17, 11.227], [4.668, 9.624, 11.79], [8.081, 5.749, 9.032], [0.17, 9.984, 10.91], [-0.133, 1.874, 15.289], [5.876, 3.805, 6.304], [3.902, 0.53, 11.669], [1.142, 6.023, 12.526], [6.015, 6.101, 10.773], [1.077, 2.668, 10.58], [10.291, 7.312, 8.027], [7.688, 7.738, 7.502], [4.943, 3.433, 7.615], [0.452, 1.128, 10.613], [8.811, 6.591, 7.834], [9.366, 3.856, 6.561], [3.839, 0.305, 6.26], [3.806, 8.505, 10.897], [5.399, 0.698, 6.656], [2.582, 2.662, 11.212], [9.17, 5.128, 12.851], [6.513, 4.93, 13.118], [6.677, 7.532, 13.029], [0.266, 4.708, 12.685], [7.871, 4.226, 12.47], [5.242, 8.067, 8.714], [7.525, 4.049, 10.884], [1.285, 2.093, 17.906], [3.756, 8.474, 9.285], [8.5, 3.417, 5.172], [6.584, 8.789, 8.091], [1.774, 1.354, 13.312], [0.962, 3.84, 13.901], [1.533, 9.385, 7.111], [3.312, 3.668, 7.404], [7.314, 9.8, 9.14], [3.94, 1.61, 17.62], [0.505, 9.265, 9.504], [5.182, 1.82, 7.847], [1.158, 2.323, 14.495], [8.127, 2.82, 13.198], [5.126, 1.589, 14.412], [1.046, 8.33, 8.29], [0.998, 9.284, 12.09], [7.922, 9.6, 23.315], [4.424, 0.535, 24.842], [5.952, 3.918, 19.301], [7.941, 0.148, 19.605], [0.934, 9.339, 21.201], [6.093, 2.604, 20.816], [7.851, 9.343, 21.23], [0.979, 1.615, 20.665], [9.692, 2.768, 20.716], [9.669, 5.468, 23.034], [0.917, 4.348, 23.319], [2.672, 0.212, 23.03], [2.67, 5.459, 23.024], [4.387, 6.778, 20.849], [9.672, 0.217, 23.022], [0.661, 7.439, 17.308], [6.599, 7.78, 17.27], [6.172, 6.935, 24.416], [0.92, 0.534, 24.843], [5.578, 6.826, 15.83], [2.537, 8.324, 17.192], [0.917, 2.976, 24.793], [4.273, 1.602, 20.571], [6.372, 1.358, 18.903], [4.416, 2.977, 24.797], [5.723, 2.891, 17.476], [2.669, 2.933, 22.837], [6.036, 6.593, 18.887], [6.207, 7.88, 20.696], [7.919, 5.787, 24.849], [2.6, 9.29, 19.141], [0.902, 4.087, 21.207], [8.079, 6.88, 20.546], [2.043, 10.371, 16.918], [9.67, 8.19, 22.836], [6.17, 8.189, 22.832], [4.395, 5.324, 19.355], [9.671, 6.938, 24.421], [4.421, 5.786, 24.838], [3.029, 6.794, 18.603], [9.672, 2.941, 22.835], [2.84, 4.047, 19.228], [2.672, 6.932, 24.412], [2.671, 8.185, 22.828], [9.672, 1.684, 24.417], [6.172, 0.216, 23.025], [6.172, 1.682, 24.42], [2.616, 2.826, 20.793], [6.537, 9.136, 18.994], [7.922, 0.534, 24.843], [0.921, 9.599, 23.314], [2.671, 1.682, 24.421], [9.711, 8.076, 20.773], [4.432, 4.108, 21.236], [7.92, 8.229, 24.789], [2.667, 7.998, 20.685], [4.42, 8.227, 24.786], [7.923, 2.976, 24.791], [4.42, 4.344, 23.318], [6.172, 5.464, 23.027], [7.921, 4.351, 23.321], [4.587, 8.864, 17.192], [9.492, 9.305, 19.204], [7.891, 4.031, 21.132], [0.923, 8.228, 24.787], [4.422, 9.598, 23.314], [4.544, 9.279, 21.049], [4.917, 8.809, 15.105], [0.923, 5.786, 24.844], [9.714, 4.011, 19.144], [6.166, 2.937, 22.84], [0.859, 6.943, 20.409], [2.429, 2.395, 15.577], [9.348, 1.434, 18.923], [2.336, 7.733, 12.929], [4.585, 10.416, 19.031], [8.452, 6.874, 17.421], [1.062, 5.345, 18.763], [8.363, 8.588, 13.923], [4.637, 4.556, 17.263], [-0.246, 5.12, 16.702], [0.761, 0.148, 19.081], [7.827, 5.122, 19.098], [8.685, 0.171, 13.519], [9.664, 2.899, 17.071], [6.943, 9.009, 15.656], [7.581, 3.556, 17.288], [7.887, 1.508, 21.065], [4.296, 9.027, 13.215], [6.265, 1.021, 13.44], [9.699, 7.384, 15.097], [4.614, 4.916, 14.95]]}, "notes_on_the_results": {"known_limit": "Where our DFT code holds a lanthanide's 4f shell in the core, it uses pslibrary's PAW files with an added f projector. That projector was set by agreement with VASP, so a repeat in VASP isn't wholly independent. "}, "run_times": ["melt and quench of 2 cells with the learned potential PET-MAD, 64 runs (164 atoms): 2,642 to 5,636 s each on 4 vCPUs (AMD EPYC, Intel Xeon).", "r²SCAN relaxation in our DFT code, 128 runs (164 atoms): 145 to 1,518 s each on 16 vCPUs (AMD EPYC, Intel Xeon).", "HSE06 single point in our DFT code, 4 runs (164 atoms): 459 to 726 s each on 16 vCPUs (AMD EPYC)."]}